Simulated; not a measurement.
{"formula": "CdGa4As4S", "space_group": "R3m", "property": "large polarons", "method": {"name": "r²SCAN, by Fröhlich's model and Feynman's solution of it, from the band masses, the Born charges and the vibrations at Γ", "program": "dft", "known_error": "In our tests on six simple semiconductors and halides, the electrons' coupling lay within 20% of the value that follows from measurements in five (listed by Devreese, arXiv:cond-mat/0004497) and was half of it in CuCl (whose measured phonon we took from memory), and holes, edges of d or f bands and compounds of Pb, Bi or Po weren't tested."}, "notes": ["Spin–orbit coupling is left out. Where an edge is made of the levels of As, other than s levels, it can change that carrier's mass severalfold, and the other values change with the mass.", "Masses are in electron masses, at the polar phonons' energy from each band edge, and α is the Fröhlich coupling. The model leaves out short-range forces, which can trap a carrier whatever its α."], "caution": "Some of these results are doubtful; see the notes after them.", "structure": {"cell": {"a": 4.02, "c": 49.762}, "sites": [["Cd", "3a", 0, 0, 0], ["Ga", "3a", 0, 0, 0.1997], ["Ga", "3a", 0, 0, 0.4016], ["Ga", "3a", 0, 0, 0.5984], ["Ga", "3a", 0, 0, 0.8006], ["As", "3a", 0, 0, 0.0521], ["As", "3a", 0, 0, 0.2492], ["As", "3a", 0, 0, 0.4512], ["As", "3a", 0, 0, 0.8502], ["S", "3a", 0, 0, 0.6447]], "relaxed_in": "r²SCAN", "starting_structure": "a calculated one from the Materials Project"}, "values": {"electron_frohlich_coupling": 0.096, "electron_polaron_binding_meV": 3.3, "electron_polaron_mass_m_e": 0.063, "hole_frohlich_coupling": 0.268, "hole_polaron_binding_meV": 9.2, "hole_polaron_mass_m_e": 0.53, "mean_longitudinal_polar_phonon_meV": 34}, "ground_state": {"method": "r²SCAN", "program": "dft", "energy_above_hull_meV_per_atom": 7, "magnetic_order": "none"}, "notes_on_the_results": {"notes": ["ε∞ is 10.33 and ε₀ is 12.9, and 1/ε∞ − 1/ε₀, as a mean over directions, is 0.0193. The longitudinal polar modes that screen most lie between 29 and 45 meV.", "Electrons, at Γ: the conductivity mass is 0.062, and α uses ⟨√m⟩² = 0.060. Summed over the polar modes, α is 0.10, and with a mean phonon of 34 meV the length √(ħ/2mω) is 43.1 Å. The polaron is bound by 3.3 meV, and its mass is 0.063.", "Holes, at Γ: the conductivity mass is 0.50, and α uses ⟨√m⟩² = 0.45, over 2 bands. Summed over the polar modes, α is 0.27, and with a mean phonon of 34 meV the length √(ħ/2mω) is 15.6 Å. The polaron is bound by 9.2 meV, and its mass is 0.53. With the band's anisotropy, the coupling adds to the polaron's mass, to first order, as α = 0.34 would in a round band. By direction and band, the masses run from about 0.051 to 4.1 or more, so one mass stands for them only roughly.", "Each band within 0.12 eV of an edge is calculated out to 0.4 Å⁻¹ from it, and interpolated smoothly between the calculated directions. The conductivity mass is from the carriers' mean squared speed in those bands, by Boltzmann's weights. Their kT is set to two fifths of the phonons' energy, so that a parabolic band's current would be carried at that energy.", "For the coupling and the range of masses, a band is taken as a parabola in each direction, which understates α and the polaron's mass where it flattens further out. Where it doesn't reach the phonons' energy, the parabola is fitted where it comes nearest to that, and is rough. In the coupling, a split-off band counts by its Boltzmann factor at 300 K, or is left out if it's over 0.04 eV away and flat in some direction. A polaron's mass is the conductivity mass times the factor that Feynman's whole solution gives for the ellipsoid that best fits its band.", "With so narrow a calculated gap, ε∞ and a light band's mass can be far off, and the polarons' values with them.", "The remaining notes are on the crystal's structure and ground state.", "At its size, the gap in r²SCAN is typically 20 to 40% too narrow, by our tests, and can be under half the real one."]}, "run_times": {"this_property": ["r²SCAN DFPT Γ-point phonons, permittivity and Born charges with their ground state (10 atoms, 121 k-points, 484-point k-mesh for the density and further k-points of its own for the field's response): 3.7 min on 16 vCPUs (AMD EPYC).", "r²SCAN single point with band energies, 2 runs (10 atoms, 121 k-points): 29 s (bands at 56 k-points) and 54 s (bands at 169 k-points) on 4 vCPUs.", "Together these used 65 vCPU-minutes."]}}